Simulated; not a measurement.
{"material": "amorphous Hf₀.₆Sc₀.₄O₁.₈ on monolayer MoTe₂", "family": "amorphous insulators on monolayer channels", "design": {"channel": "MoTe2", "host": "Hf", "guest": "Sc", "share": 0.4, "nitrogen": 0}, "what": "one periodic stack of amorphous Hf₀.₆Sc₀.₄O₁.₈ and monolayer MoTe₂, with two interfaces", "formula": "Hf30Mo12Sc20H8O94Te24", "method": "A stack is periodic, with one perfect trigonal prismatic sheet of 12 formula units between the two faces of a film of the insulator. The film was melted and quenched alone by the learned potential PET-MAD, with every mass set to 25 u, and four hydrogens on each face, which extra anions balance (two H₂O in an oxide). Restraints kept it within 21 Å, the anions apart, and each hydrogen on an anion near its face. That potential, with D3's dispersion, laid the sheet on the film and set the stack's height. Then r²SCAN+rVV10 relaxed its atoms for up to about eight steps at Γ, and r²SCAN at one other k-point lined up the sheet and the film's middle by the potentials at their atoms. The insulator's edges are medians over 6 cells of the glass alone, which PET-MAD quenched and r²SCAN relaxed. They are from PBE0 with 1/ε∞ of exact exchange, in one snapshot of PET-MAD's zero-point and 300 K vibrations. The sheet is cut from the 2H crystal, as r²SCAN+rVV10 relaxes that. Its edges are the free sheet's in HSE06, each moved as spin–orbit coupling moves r²SCAN's. The code is our DFT code, but for the crystal, the spin–orbit shifts and the glass's ε∞, which are VASP's.", "check_against_measurements": {"summary": "This method failed its check, against 20 barriers for holes by photoemission on MoS₂ and WS₂ of one or more layers. A change of insulator was 1.31 eV off (root mean square), where 0.5 was allowed and predicting no change gives 1.28. The values were 1.0 eV off, and the worst, one each of TiO₂ and ZnO, 2.5 eV. Three changes of channel on silica were 0.95 eV off, against 0.57. Six conduction edges by internal photoemission were from 0.4 eV too low to 1.4 eV too high. These figures are from before hydrogen was tethered to the anions in the melt. The channel's gap, which the barrier for electrons subtracts, is unchecked, as are the density, the permittivity and the bonds.", "properties": {}}, "caveats": ["The barriers rest on the dipoles of the film's faces, which the potential and the assumed amount of hydrogen set, and the standard errors leave that out. The potential feels no long-range field, and nothing keeps a film unpolarised. So a stack's barriers are for the film's middle, between faces whose own can differ by 2 eV. An insulator that is grown on a sheet may meet it quite differently, and its screening of the sheet's gap isn't included.", "A stack has a gap if r²SCAN gives it over 0.3 eV at its one k-point. The others are averaged in, and the mean is unsound if they are the majority.", "By our own rule, a cell is partly crystallised if its cations' strongest Bragg peak is over half a perfect crystal's. Glassy ones have 0.15 to 0.4 of it, and some lie between.", "The hybrid's gaps of these glasses can miss those of real films by about 2 eV either way. Silica's is 9.9 eV against a measured 8.9 (Afanas'ev and Stesmans, 2000).", "The quick quench leaves defects in some films, such as molecules of water, or silicon with under four anions."], "this_stack": {"electron_barrier_ev": 2.493, "hole_barrier_ev": 2.207, "r2scan_gap_at_one_k_point_ev": 1.499}, "mean_of_all_stacks": {"electron_barrier_ev": 2.076, "hole_barrier_ev": 2.625, "percent_with_a_gap": 100.0}, "partly_crystallised": false, "strongest_bragg_peak_of_the_cations": 0.195, "closest_pair_across_without_hydrogen": {"atoms": "Te–O", "angstrom": 3.05}, "hydrogens_on_no_anion": 0, "oxygens_with_two_or_more_hydrogens": 0, "quench_ps": 14.4, "structure_from_learned_potential": {"lattice_angstrom": [[12.271, 0.0, 0.0], [-6.135, 10.627, 0.0], [0.0, 0.0, 22.649]], "sites_fractional": [["Mo", 0.2042, 0.6917, 0.0782], ["Te", 0.8681, 0.3571, 0.9994], ["Te", 0.8711, 0.3602, 0.1587], ["Mo", 0.3697, 0.0236, 0.0801], ["Te", 0.0363, 0.6898, 0.9977], ["Te", 0.0376, 0.6932, 0.1569], ["Mo", 0.2041, 0.1916, 0.0786], ["Te", 0.8696, 0.8586, 0.998], ["Te", 0.8762, 0.861, 0.1541], ["Mo", 0.3697, 0.5247, 0.0783], ["Te", 0.039, 0.1943, 0.9996], ["Te", 0.0374, 0.1935, 0.1571], ["Mo", 0.5362, 0.8569, 0.0793], ["Te", 0.2042, 0.525, 0.9984], ["Te", 0.2035, 0.5256, 0.1581], ["Mo", 0.5372, 0.3593, 0.0793], ["Te", 0.2077, 0.0276, 0.9983], ["Te", 0.2024, 0.0246, 0.1583], ["Mo", 0.7037, 0.6932, 0.0785], ["Te", 0.371, 0.3578, 0.9995], ["Te", 0.3699, 0.3584, 0.1578], ["Mo", 0.8723, 0.0268, 0.0776], ["Te", 0.5365, 0.6917, 0.9989], ["Te", 0.5355, 0.6896, 0.1578], ["Mo", 0.7053, 0.1922, 0.0806], ["Te", 0.3714, 0.8589, 0.9999], ["Te", 0.3692, 0.8562, 0.1591], ["Mo", 0.8701, 0.5254, 0.0785], ["Te", 0.5381, 0.1914, 0.0025], ["Te", 0.5367, 0.1919, 0.1591], ["Mo", 0.0403, 0.8596, 0.076], ["Te", 0.7036, 0.5271, 0.9998], ["Te", 0.7035, 0.5268, 0.1576], ["Mo", 0.037, 0.3606, 0.0786], ["Te", 0.7034, 0.0254, 0.0003], ["Te", 0.7049, 0.0226, 0.1579], ["Hf", 0.0827, 0.1474, 0.5999], ["O", 0.7846, 0.8904, 0.3695], ["Sc", 0.7642, 0.9605, 0.2929], ["O", 0.4444, 0.3531, 0.3666], ["O", 0.8728, 0.3468, 0.6047], ["Hf", 0.2031, 0.4707, 0.6964], ["O", 0.1764, 0.5378, 0.6215], ["O", 0.6864, 0.615, 0.6994], ["O", 0.3251, 0.5608, 0.3544], ["O", 0.4138, 0.0371, 0.8749], ["O", 0.1725, 0.3035, 0.6608], ["Hf", 0.7143, 0.6731, 0.5148], ["O", 0.0982, 0.6563, 0.5114], ["Hf", 0.2703, 0.998, 0.6389], ["O", 0.7553, 0.7897, 0.2653], ["O", 0.6781, 0.541, 0.5784], ["O", 0.3991, 0.4344, 0.5776], ["Sc", 0.0251, 0.9469, 0.7445], ["O", 0.2927, 0.6568, 0.7378], ["Sc", 0.6275, 0.4827, 0.3964], ["Hf", 0.771, 0.9388, 0.6298], ["O", 0.3575, 0.1632, 0.4788], ["O", 0.5437, 0.8244, 0.3219], ["O", 0.4125, 0.5898, 0.6605], ["Sc", 0.3427, 0.7311, 0.3251], ["Hf", 0.8421, 0.1918, 0.5457], ["O", 0.0568, 0.9944, 0.556], ["Sc", 0.2902, 0.5984, 0.4456], ["O", 0.6967, 0.6333, 0.8482], ["O", 0.7079, 0.8136, 0.4737], ["Sc", 0.5646, 0.0093, 0.3672], ["O", 0.8424, 0.5937, 0.2996], ["Hf", 0.4715, 0.9202, 0.8305], ["O", 0.7208, 0.0902, 0.3153], ["O", 0.947, 0.1, 0.3051], ["O", 0.5644, 0.5053, 0.4744], ["O", 0.1204, 0.8763, 0.699], ["O", 0.8322, 0.1789, 0.4236], ["O", 0.6852, 0.8352, 0.7014], ["Hf", 0.8456, 0.2652, 0.6883], ["O", 0.0319, 0.6168, 0.7509], ["O", 0.9768, 0.129, 0.8585], ["Hf", 0.5014, 0.1271, 0.5051], ["O", 0.3835, 0.9129, 0.3333], ["O", 0.8585, 0.2803, 0.8359], ["Sc", 0.0486, 0.4984, 0.5555], ["O", 0.9643, 0.3478, 0.5012], ["O", 0.5568, 0.6802, 0.5651], ["Hf", 0.5504, 0.5355, 0.6357], ["O", 0.4649, 0.3629, 0.6796], ["O", 0.6962, 0.226, 0.5193], ["O", 0.2187, 0.19, 0.4049], ["O", 0.6979, 0.3722, 0.3985], ["O", 0.3995, 0.7488, 0.8583], ["Sc", 0.8249, 0.0007, 0.4496], ["O", 0.2941, 0.4212, 0.7576], ["O", 0.8863, 0.5189, 0.8519], ["O", 0.8254, 0.3885, 0.7425], ["Sc", 0.2615, 0.8229, 0.5177], ["Hf", 0.5383, 0.4423, 0.8383], ["O", 0.4192, 0.4954, 0.8694], ["O", 0.1915, 0.4813, 0.5144], ["Hf", 0.6, 0.7576, 0.3888], ["O", 0.6515, 0.0027, 0.8535], ["Sc", 0.9131, 0.2334, 0.3416], ["O", 0.0965, 0.3149, 0.3843], ["O", 0.2237, 0.1341, 0.6443], ["O", 0.8824, 0.7234, 0.7681], ["O", 0.4298, 0.0656, 0.5923], ["O", 0.6371, 0.6326, 0.351], ["Sc", 0.8378, 0.748, 0.3459], ["O", 0.5191, 0.6765, 0.774], ["Hf", 0.4923, 0.763, 0.7032], ["Sc", 0.3788, 0.1704, 0.3862], ["Sc", 0.3585, 0.0934, 0.7958], ["Sc", 0.7146, 0.3313, 0.8329], ["Sc", 0.7068, 0.7341, 0.7656], ["O", 0.5085, 0.9172, 0.7441], ["O", 0.2705, 0.737, 0.4111], ["Hf", 0.9747, 0.8229, 0.6028], ["Hf", 0.5729, 0.2846, 0.7165], ["O", 0.5733, 0.1882, 0.7911], ["O", 0.1626, 0.6937, 0.3055], ["Sc", 0.1508, 0.0525, 0.4788], ["O", 0.2928, 0.895, 0.7935], ["Hf", 0.2075, 0.854, 0.3704], ["O", 0.9252, 0.6572, 0.6428], ["O", 0.9997, 0.0018, 0.4226], ["O", 0.2101, 0.2427, 0.294], ["Hf", 0.8729, 0.6728, 0.8513], ["O", 0.8108, 0.1125, 0.7325], ["O", 0.1636, 0.8664, 0.5798], ["O", 0.9661, 0.1403, 0.5139], ["O", 0.506, 0.117, 0.4137], ["Hf", 0.2863, 0.3782, 0.3652], ["O", 0.8441, 0.4856, 0.5096], ["Hf", 0.8198, 0.1005, 0.8182], ["Hf", 0.9863, 0.5604, 0.3264], ["O", 0.1977, 0.906, 0.4553], ["O", 0.7996, 0.8145, 0.589], ["Hf", 0.0838, 0.0723, 0.3443], ["Hf", 0.9572, 0.6509, 0.4611], ["O", 0.6196, 0.9335, 0.4312], ["Hf", 0.7168, 0.3926, 0.5722], ["O", 0.3129, 0.4197, 0.451], ["Sc", 0.3436, 0.5714, 0.5741], ["O", 0.4053, 0.1084, 0.7074], ["O", 0.6009, 0.3594, 0.8883], ["O", 0.9462, 0.3924, 0.3023], ["O", 0.4595, 0.9462, 0.5068], ["O", 0.0111, 0.8531, 0.8612], ["O", 0.5406, 0.3044, 0.5426], ["Hf", 0.5483, 0.8382, 0.5156], ["O", 0.7267, 0.9958, 0.5434], ["Hf", 0.2896, 0.266, 0.7177], ["O", 0.472, 0.6914, 0.4526], ["O", 0.2004, 0.232, 0.5289], ["Hf", 0.9948, 0.4602, 0.8017], ["O", 0.4167, 0.2852, 0.7891], ["O", 0.6545, 0.1868, 0.6712], ["O", 0.665, 0.441, 0.7759], ["Sc", 0.8145, 0.3448, 0.4427], ["O", 0.995, 0.8969, 0.3008], ["Hf", 0.3469, 0.579, 0.8227], ["Hf", 0.2041, 0.7712, 0.7317], ["O", 0.8518, 0.9259, 0.7965], ["O", 0.2295, 0.0224, 0.3436], ["O", 0.1578, 0.5042, 0.8353], ["O", 0.0263, 0.3798, 0.7269], ["Hf", 0.4039, 0.3509, 0.5062], ["O", 0.3233, 0.8623, 0.6657], ["Sc", 0.1065, 0.3057, 0.4742], ["O", 0.7929, 0.6479, 0.4305], ["O", 0.9658, 0.5102, 0.4099], ["O", 0.5696, 0.8934, 0.6287], ["O", 0.013, 0.7347, 0.3778], ["O", 0.8996, 0.1437, 0.6236], ["Sc", 0.5113, 0.0098, 0.6622], ["O", 0.7039, 0.4166, 0.6592], ["O", 0.9116, 0.7386, 0.5247], ["O", 0.1894, 0.0986, 0.7659], ["Hf", 0.832, 0.5637, 0.7119], ["O", 0.3545, 0.7215, 0.5354], ["O", 0.9589, 0.9683, 0.6647], ["H", 0.7852, 0.5496, 0.2676], ["H", 0.1713, 0.2537, 0.2592], ["H", 0.975, 0.8943, 0.2594], ["H", 0.6718, 0.7174, 0.2647], ["H", 0.0646, 0.9022, 0.8932], ["H", 0.4759, 0.1062, 0.8983], ["H", 0.8907, 0.9277, 0.8342], ["H", 0.0386, 0.2102, 0.8731]]}, "structure_after_r2scan": {"lattice_angstrom": [[12.271, 0.0, 0.0], [-6.135, 10.627, 0.0], [0.0, 0.0, 22.649]], "sites_fractional": [["Mo", 0.2452, 0.6954, 0.0743], ["Te", 0.911, 0.3621, 0.9952], ["Te", 0.9125, 0.3644, 0.1548], ["Mo", 0.4105, 0.0284, 0.0763], ["Te", 0.0781, 0.6947, 0.9937], ["Te", 0.0782, 0.6961, 0.1534], ["Mo", 0.2463, 0.195, 0.0761], ["Te", 0.9099, 0.8604, 0.9943], ["Te", 0.9146, 0.8626, 0.1515], ["Mo", 0.409, 0.5271, 0.0741], ["Te", 0.0817, 0.1984, 0.9967], ["Te", 0.0779, 0.197, 0.153], ["Mo", 0.578, 0.8623, 0.0753], ["Te", 0.2451, 0.5296, 0.994], ["Te", 0.245, 0.53, 0.1546], ["Mo", 0.5786, 0.363, 0.075], ["Te", 0.2463, 0.0307, 0.9954], ["Te", 0.243, 0.0268, 0.1557], ["Mo", 0.7433, 0.6964, 0.0746], ["Te", 0.4109, 0.3603, 0.9959], ["Te", 0.4121, 0.3629, 0.1549], ["Mo", 0.9121, 0.029, 0.074], ["Te", 0.5757, 0.6955, 0.9945], ["Te", 0.5744, 0.6927, 0.1532], ["Mo", 0.7469, 0.1954, 0.0763], ["Te", 0.4127, 0.8645, 0.9961], ["Te", 0.4104, 0.8608, 0.1551], ["Mo", 0.9117, 0.5295, 0.0744], ["Te", 0.58, 0.1952, 0.9979], ["Te", 0.5789, 0.1963, 0.1552], ["Mo", 0.08, 0.8624, 0.0732], ["Te", 0.7455, 0.5312, 0.9954], ["Te", 0.7448, 0.5305, 0.1533], ["Mo", 0.0789, 0.3658, 0.0747], ["Te", 0.7455, 0.0293, 0.9956], ["Te", 0.7464, 0.0268, 0.1547], ["Hf", 0.0741, 0.147, 0.6031], ["O", 0.7792, 0.8882, 0.3714], ["Sc", 0.7591, 0.9579, 0.2942], ["O", 0.4395, 0.3548, 0.3676], ["O", 0.8607, 0.3459, 0.6062], ["Hf", 0.1862, 0.4714, 0.6975], ["O", 0.1622, 0.5378, 0.6218], ["O", 0.6748, 0.6154, 0.6991], ["O", 0.3168, 0.5581, 0.3561], ["O", 0.3996, 0.0386, 0.8737], ["O", 0.158, 0.3062, 0.6604], ["Hf", 0.7111, 0.673, 0.5158], ["O", 0.0973, 0.6523, 0.5082], ["Hf", 0.2513, 0.9989, 0.6354], ["O", 0.7596, 0.7933, 0.2646], ["O", 0.6713, 0.5402, 0.5787], ["O", 0.3906, 0.4354, 0.577], ["Sc", 0.0131, 0.9459, 0.7483], ["O", 0.2788, 0.6593, 0.7367], ["Sc", 0.6219, 0.4829, 0.3975], ["Hf", 0.7617, 0.9361, 0.6305], ["O", 0.353, 0.163, 0.4784], ["O", 0.5382, 0.8231, 0.3237], ["O", 0.3979, 0.5881, 0.661], ["Sc", 0.3353, 0.7278, 0.3254], ["Hf", 0.8313, 0.1882, 0.5494], ["O", 0.0756, 0.9968, 0.5647], ["Sc", 0.2827, 0.5973, 0.4477], ["O", 0.6873, 0.6353, 0.8482], ["O", 0.7003, 0.8107, 0.475], ["Sc", 0.5557, 0.0027, 0.3666], ["O", 0.834, 0.5896, 0.3033], ["Hf", 0.4546, 0.9193, 0.8299], ["O", 0.7157, 0.0873, 0.3169], ["O", 0.9417, 0.097, 0.3058], ["O", 0.5577, 0.5062, 0.4748], ["O", 0.1008, 0.8753, 0.6967], ["O", 0.8285, 0.1729, 0.4262], ["O", 0.6715, 0.8327, 0.7007], ["Hf", 0.829, 0.2614, 0.69], ["O", 0.0172, 0.6147, 0.7501], ["O", 0.9565, 0.1261, 0.8652], ["Hf", 0.4943, 0.1252, 0.5047], ["O", 0.3751, 0.9089, 0.3312], ["O", 0.8425, 0.2823, 0.8391], ["Sc", 0.0347, 0.4949, 0.5553], ["O", 0.9538, 0.3401, 0.5033], ["O", 0.5541, 0.6814, 0.5693], ["Hf", 0.5421, 0.5403, 0.6343], ["O", 0.4526, 0.3665, 0.6801], ["O", 0.6881, 0.2232, 0.5206], ["O", 0.2156, 0.1901, 0.4067], ["O", 0.6835, 0.3646, 0.4058], ["O", 0.3842, 0.7489, 0.8578], ["Sc", 0.817, 0.9987, 0.4513], ["O", 0.2802, 0.4245, 0.758], ["O", 0.8728, 0.5263, 0.8496], ["O", 0.8082, 0.385, 0.7447], ["Sc", 0.2556, 0.8215, 0.5222], ["Hf", 0.5255, 0.4448, 0.8372], ["O", 0.4059, 0.4965, 0.8698], ["O", 0.1799, 0.4761, 0.5154], ["Hf", 0.5934, 0.7558, 0.391], ["O", 0.6325, 0.0049, 0.8568], ["Sc", 0.9064, 0.2289, 0.3432], ["O", 0.0881, 0.3073, 0.386], ["O", 0.2185, 0.1436, 0.6477], ["O", 0.8671, 0.7223, 0.7676], ["O", 0.4078, 0.06, 0.5886], ["O", 0.6349, 0.6352, 0.3512], ["Sc", 0.8347, 0.7482, 0.3485], ["O", 0.5053, 0.6749, 0.7737], ["Hf", 0.479, 0.7622, 0.7024], ["Sc", 0.3751, 0.1706, 0.3865], ["Sc", 0.3438, 0.0929, 0.7939], ["Sc", 0.6989, 0.3315, 0.8314], ["Sc", 0.6932, 0.734, 0.7655], ["O", 0.4938, 0.9157, 0.7439], ["O", 0.271, 0.7391, 0.4112], ["Hf", 0.9662, 0.8173, 0.606], ["Hf", 0.5564, 0.2837, 0.715], ["O", 0.5563, 0.1874, 0.7899], ["O", 0.155, 0.6883, 0.3074], ["Sc", 0.1498, 0.0534, 0.4814], ["O", 0.2765, 0.8945, 0.7917], ["Hf", 0.2036, 0.8527, 0.373], ["O", 0.9098, 0.6488, 0.6432], ["O", 0.9952, 0.0067, 0.427], ["O", 0.2055, 0.2404, 0.2959], ["Hf", 0.8646, 0.681, 0.8517], ["O", 0.7922, 0.1145, 0.7385], ["O", 0.1488, 0.8456, 0.5835], ["O", 0.9615, 0.137, 0.5232], ["O", 0.4952, 0.108, 0.4138], ["Hf", 0.2803, 0.3769, 0.3668], ["O", 0.8438, 0.4855, 0.5129], ["Hf", 0.8017, 0.1014, 0.8232], ["Hf", 0.979, 0.557, 0.3282], ["O", 0.1929, 0.904, 0.4587], ["O", 0.7971, 0.8161, 0.5889], ["Hf", 0.0791, 0.0731, 0.3474], ["Hf", 0.9537, 0.6504, 0.4629], ["O", 0.6121, 0.9303, 0.432], ["Hf", 0.7095, 0.3921, 0.5738], ["O", 0.3044, 0.4173, 0.4522], ["Sc", 0.3267, 0.5646, 0.576], ["O", 0.3901, 0.1062, 0.705], ["O", 0.5874, 0.3626, 0.887], ["O", 0.9364, 0.3886, 0.3048], ["O", 0.4557, 0.945, 0.509], ["O", 0.0124, 0.867, 0.8453], ["O", 0.5338, 0.3032, 0.5432], ["Hf", 0.5401, 0.8355, 0.5173], ["O", 0.7195, 0.9921, 0.5444], ["Hf", 0.2787, 0.2708, 0.7187], ["O", 0.4652, 0.6873, 0.4549], ["O", 0.1949, 0.2288, 0.5299], ["Hf", 0.9795, 0.4598, 0.8025], ["O", 0.4028, 0.2855, 0.7886], ["O", 0.6388, 0.1857, 0.6694], ["O", 0.6482, 0.4396, 0.7744], ["Sc", 0.8076, 0.3409, 0.4453], ["O", 0.9928, 0.8973, 0.3046], ["Hf", 0.3339, 0.5792, 0.8229], ["Hf", 0.1887, 0.7711, 0.7298], ["O", 0.8324, 0.9262, 0.7977], ["O", 0.2237, 0.0208, 0.3474], ["O", 0.1438, 0.5046, 0.8341], ["O", 0.0097, 0.3786, 0.7278], ["Hf", 0.3977, 0.3501, 0.507], ["O", 0.3087, 0.8661, 0.6656], ["Sc", 0.098, 0.2999, 0.4764], ["O", 0.7881, 0.646, 0.4319], ["O", 0.9546, 0.506, 0.4113], ["O", 0.5547, 0.8922, 0.6287], ["O", 0.0095, 0.7341, 0.38], ["O", 0.878, 0.1412, 0.6293], ["Sc", 0.4943, 0.008, 0.6619], ["O", 0.6913, 0.4149, 0.66], ["O", 0.9079, 0.7378, 0.5261], ["O", 0.177, 0.0993, 0.7666], ["Hf", 0.8174, 0.5607, 0.7136], ["O", 0.3465, 0.7169, 0.5364], ["O", 0.9474, 0.9741, 0.6658], ["H", 0.7778, 0.5491, 0.2705], ["H", 0.1623, 0.2494, 0.2621], ["H", 0.9614, 0.8951, 0.2651], ["H", 0.6765, 0.7199, 0.2664], ["H", 0.0695, 0.9208, 0.8754], ["H", 0.467, 0.1109, 0.8935], ["H", 0.8731, 0.9301, 0.8351], ["H", 0.0304, 0.2059, 0.8735]]}, "definitions": "The barrier for holes is the channel's valence edge less the insulator's, and that for electrons is the insulator's conduction edge less the channel's. By our own rule, the glass's valence edge passes over one filled level for every 20 anions, which in oxides usually puts it 0.2 to 0.7 eV under the highest, and with nitrogen can put it further. Its conduction edge passes over up to as many empty levels that are spread over fewer than ten atoms.", "run_times": ["r²SCAN and HSE06 on the channel in our DFT code, 2 runs (3 to 12 atoms): 17 to 235 s each on 16 vCPUs (AMD EPYC, Intel Xeon).", "melt, quench and vibrations of the glass with PET-MAD, 6 runs (98 atoms): 1,134 to 1,281 s each on 4 vCPUs (Intel Xeon).", "r²SCAN relaxation of the glass in our DFT code, 6 runs (98 atoms): 154 to 332 s each on 16 vCPUs (AMD EPYC, Intel Xeon).", "levels of the glass in our DFT code, once with HSE06 and twice with dielectric-dependent PBE0, 6 runs (98 atoms): 350 to 711 s each on 16 vCPUs (AMD EPYC, Intel Xeon).", "melt and quench of the film with PET-MAD, 16 runs (152 atoms): 2,460 to 2,853 s each on 4 vCPUs (AMD EPYC).", "relaxation of the sheet on the film with PET-MAD and D3, 16 runs (188 atoms): 469 to 1,089 s each on 4 vCPUs (AMD EPYC).", "r²SCAN+rVV10 relaxation of the stack in our DFT code, 16 runs (188 atoms): 131 to 362 s each on 16 vCPUs (AMD EPYC, Intel Xeon)."]}